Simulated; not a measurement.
{"formula": "La3CuSnSe7", "space_group": "P6_3", "property": "surface energy and band edges", "of": {"face": "(1 0 -1 1)", "terminations": ["LaSe2 (out of LaSe3), with Se at 0.26 Å beneath it as cut", "Se (out of LaSe3), with La at 0.31 Å beneath it as cut"]}, "method": {"name": "r²SCAN+rVV10 on a slab", "program": "dft"}, "notes": ["The cut shares one plane's atoms unevenly between the two sides, and a face that ends in a whole plane can have very different values.", "The cut breaks 14.1 La–Se (3.07 to 3.45 Å) bonds per nm², for the two new faces together.", "The slab's two sides differ, so its energy and stress are their means, and any pair of numbers is in the order of the terminations.", "The slab is bare and stoichiometric. A learned potential (PET-OMat) chose its cut.", "The values leave out spin–orbit coupling.", "The remaining notes are on the crystal's structure and ground state.", "r²SCAN+rVV10 puts Cu's and Ag's filled d levels too high, so such a compound's gap is typically 0.6 to 1.1 eV too narrow, and can close."], "caution": "Some of these results are doubtful; see the notes after them.", "structure": {"cell": {"a": 10.719, "c": 6.313}, "sites": [["La", "6c", 0.1372, 0.3561, 0], ["Cu", "2a", 0, 0, 0.4624], ["Sn", "2b", "1/3", "2/3", 0.5805], ["Se", "2b", "1/3", "2/3", 0.1865], ["Se", "6c", 0.0858, 0.5702, 0.7452], ["Se", "6c", 0.099, 0.2532, 0.475]], "relaxed_in": "r²SCAN+rVV10", "starting_structure": "a calculated one from the Materials Project", "slab": {"atoms": 72, "thickness_A": 15.7, "surface_cell": {"a": 10.72, "b": 12.44, "gamma": 64.5}}}, "values": {"mean_surface_energy_J_per_m2": null, "ionisation_energy_eV": null, "electron_affinity_eV": null}, "ground_state": {"method": "r²SCAN+rVV10", "program": "dft", "energy_above_hull_meV_per_atom": 0, "magnetic_order": "none"}, "notes_on_the_results": {"notes": ["As cut, the slab has an electric field inside, from a polar cut or from charge that passes between its sides, and it wasn't relaxed. Another termination of this face needn't have one. Such a field tilts a slab's levels, and makes its energy depend on its thickness. So its figures are unreliable, and none is given as a value."], "on_the_method": {"known_error": "None applies, since it gives no value."}}, "run_times": {"this_property": ["The learned potential PET-OMat, first guess at the structure, which DFT may not use (24 atoms): 9 s on 4 vCPUs (AMD EPYC).", "The learned potential PET-OMat, screening and relaxations of candidate slabs, 4 runs (at most 128 atoms): from 1.7 min (1 face) to 11 min (14 faces) on 16 vCPUs, summing to 16 min.", "r²SCAN+rVV10 relaxation in a fixed cell, 11 runs (cell with vacuum): from 39 s (48 atoms, 4 k-points, 5 steps) to 13 min (144 atoms, 6 k-points, 8 steps) on 16 vCPUs (AMD EPYC), summing to 39 min.", "r²SCAN+rVV10 single point, 31 runs: from 20 s (48 atoms, 4 k-points, cell with vacuum) to 6.2 min (72 atoms, 30 k-points, cell with vacuum) on 16 vCPUs (AMD EPYC), summing to 68 min.", "r²SCAN+rVV10 single point, 3 runs (24 atoms): from 23 s (16 k-points) to 50 s (20 k-points) on 4 vCPUs (AMD EPYC), summing to 1.9 min.", "r²SCAN+rVV10 single point, 3 runs (144 atoms, 18 k-points, cell with vacuum): 6.4 to 16 min each on 32 vCPUs, summing to 35 min.", "r²SCAN+rVV10 single point with band energies, 4 runs (cell with vacuum): from 2.4 min (72 atoms, 8 k-points, bands at 14 k-points) to 14 min (144 atoms, 6 k-points, bands at 10 k-points) on 16 vCPUs (AMD EPYC), summing to 32 min.", "r²SCAN+rVV10 single point with band energies, 2 runs (24 atoms, bands at 1 k-point): 24 s (16 k-points) and 41 s (36 k-points) on 4 vCPUs (AMD EPYC).", "HSE06 single point with band energies (24 atoms, 36 k-points, bands at 3 k-points): 91 s on 32 vCPUs (AMD EPYC).", "HSE06 single point, 4 runs (cell with vacuum): from 2.1 min (48 atoms, 4 k-points) to 8.4 min (96 atoms, 2 k-points) on 16 vCPUs (AMD EPYC), summing to 16 min.", "Together these used 65 vCPU-hours.", "These runs were for 8 cuts of its faces together."]}}